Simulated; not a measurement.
{"formula": "LiAlSiO4·H2O", "space_group": "Pna2_1", "property": "relaxed structure and formation energy", "method": {"name": "r²SCAN", "program": "dft", "known_error": "On oxides and halides in our tests, it missed measured formation enthalpies by 0.07 eV per atom and volumes by 1% on average. Its competing phases and elements may have used any of our builds. Put on one zero, their energies agreed within 0.13 meV per atom in nine of ten, but about one magnetic run in fifty ended in another state."}, "notes": ["The hull is built from a list of measured and predicted phases of these elements, in the same method. Most of those were relaxed by a learned potential and then loosely by DFT, which in a few left the potential's cell as it was.", "The formation energy leaves out zero-point energy, which matters with so much hydrogen.", "A label such as H1 counts that element's sites, in the structure's order.", "The relaxed crystal is itself among the listed phases, one from the Materials Project.", "The gap in r²SCAN is typically 20 to 30% too narrow, by our tests."], "values": {"formation_energy_eV_per_atom": -2.438, "energy_above_hull_meV_per_atom": 5, "cohesive_energy_eV_per_atom": 5.31, "band_gap_eV": 5.54, "gap_is_direct": false, "least_direct_gap_eV": 5.6, "density_g_per_cm3": 2.27, "volume_Å3_per_atom": 10.54, "magnetic_order": "none", "dimensions_of_bonding": 3, "is_polar": true, "nearest_neighbours_Å": {"H–O": 0.97, "Si–O": 1.62, "Al–O": 1.74, "Li–O": 1.92}, "neighbours": {"Li": "4 O at 1.92 to 1.97 Å [LiO₄ tetrahedron, angles 99 to 114°]", "Al": "4 O at 1.74 to 1.77 Å [AlO₄ tetrahedron]", "H1": "1 O at 0.97 Å, facing 1 O at 1.96 Å (O–H···O 151°)", "H2": "1 O at 0.97 Å, facing 1 O at 2.03 Å (O–H···O 138°)", "Si": "4 O (2 at 1.62, 1 at 1.63 and 1 at 1.64 Å) [SiO₄ tetrahedron]", "O1": "1 Si at 1.62 Å and 1 Al at 1.74 Å (Si–O–Al 139°)", "O2": "2 H at 0.97 Å (110° apart) and 1 Li at 1.96 Å", "O3, O4 and O5": "1 Si at 1.62 to 1.64 Å, 1 Al at 1.75 to 1.77 Å and 1 Li at 1.92 to 1.97 Å"}, "shortest_distances_of_other_pairs_Å": {"Li–Si": 2.93, "Al–Si": 3.01, "Li–Al": 3.05}, "lowest_mixture_of_other_formulas": [{"formula": "LiAlSiO4", "space_group": "R3", "share_of_atoms": 0.7, "formation_energy_eV_per_atom": -3.042, "structure_is_from": "the Materials Project"}, {"formula": "H2O", "space_group": "Cmc2_1", "share_of_atoms": 0.3, "formation_energy_eV_per_atom": -1.045, "structure_is_from": "the Materials Project"}], "energy_above_that_mixture_meV_per_atom": 5}, "measured": ["Measured at an unlisted temperature: a = 10.313 Å, b = 8.194 Å and c = 4.993 Å (Andersen and Ploug-Sørensen, Zeitschrift für Kristallographie 176, 67, 1986; COD 8103382). The relaxed volume is the same. In the measured cell, the relaxed fractional coordinates put every atom but H within 0.23 Å of its measured place, and every H within 0.37 Å. A measured place of H is often rough, above all where it was found with X-rays, which hardly see H and put it too near the atom that it is bonded to.", "Measured: volume 10.55 Å³/atom (diffraction)."], "structure": {"cell": {"a": 10.465, "b": 8.122, "c": 4.962}, "sites": [["Li", "4a", 0.1907, 0.1857, 0], ["Al", "4a", 0.1549, 0.5852, 0.0061], ["H", "4a", -0.019, 0.0471, 0.123], ["H", "4a", 0.0255, 0.8307, 0.3732], ["Si", "4a", 0.1441, 0.3751, 0.5072], ["O", "4a", 0.0042, 0.6662, 0.069], ["O", "4a", 0.0233, 0.0816, 0.9578], ["O", "4a", 0.1724, 0.3989, 0.1866], ["O", "4a", 0.184, 0.5447, 0.6639], ["O", "4a", 0.2305, 0.2245, 0.6222]], "relaxed_in": "r²SCAN", "before_relaxation": {"source": "a measured one from the Crystallography Open Database", "space_group": "Pna2_1", "cell": {"a": 10.313, "b": 8.194, "c": 4.993}, "sites": [["Li", "4a", 0.1862, 0.1849, 0], ["Al", "4a", 0.1593, 0.581, 0.002], ["H", "4a", 0.0035, 0.0587, 0.1747], ["H", "4a", 0.0497, 0.8202, 0.3869], ["Si", "4a", 0.1456, 0.3757, 0.5028], ["O", "4a", 0.0061, 0.6584, 0.055], ["O", "4a", 0.0109, 0.0903, 0.9915], ["O", "4a", 0.1804, 0.3992, 0.1831], ["O", "4a", 0.1912, 0.5399, 0.6613], ["O", "4a", 0.2264, 0.2198, 0.6129]]}}, "notes_on_the_results": {"notes": ["DFT reaches this structure both by itself and after a learned potential has taken the relaxation's first steps. No distortion of lower symmetry was looked for, except any that an order of spins or orbitals brings, so the crystal may be unstable against one.", "Through its 4 O, Li shares corners with 3 Al and 3 Si. Through its 4 O, Al shares corners with 3 Li and 4 Si. Through its 4 O, Si shares corners with 3 Li and 4 Al.", "The formation energy is relative to bcc Li, fcc Al, H₂ molecules, diamond Si and O₂ molecules.", "No moments survive from a start with parallel spins.", "The band gap is indirect, from the zone-boundary point k = (0, 0.5, 0.5) to Γ. The least direct gap lies at Γ. Here k is in the reciprocal axes of the conventional cell."]}, "run_times": {"relaxation_and_ground_state": ["The learned potential PET-MAD, first guess at the structure, which DFT may not use (40 atoms): 24 s on 4 vCPUs (AMD EPYC).", "r²SCAN single point, 3 runs (40 atoms): from 12 s (24 k-points, spin-polarised) to 13 s (96 k-points) on 16 vCPUs (AMD EPYC), summing to 38 s.", "r²SCAN relaxation, 3 runs (40 atoms): from 12 s (16 k-points, 6 steps) to 17 s (24 k-points, 9 steps) on 16 vCPUs (AMD EPYC), summing to 44 s.", "r²SCAN single point with band energies, 2 runs (40 atoms, 24 k-points): 10 s (bands at 15 k-points) and 17 s (bands at 57 k-points) on 16 vCPUs (AMD EPYC).", "Together these used 31 vCPU-minutes."]}}